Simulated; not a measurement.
{"formula": "SrIn2S4", "space_group": "Fddd", "property": "point defect", "of": {"defect": "S vacancy", "site": ["S", "32h", 0.0014, 0.0888, 0.5]}, "method": {"name": "DD-RSH-CAM supercell at one k-point, with the atoms held where r²SCAN+rVV10 left them after a search in PBEsol, and corrected for its size", "program": "VASP 6.6.1, with our DFT code for the band gap and the permittivities, and pydefect 0.10.1 for the correction", "known_error": "Seven anion vacancies' levels were 0.2 eV from measured ones on average."}, "notes": ["Charges from +2 to −2 were calculated, in a supercell of 56 atoms whose images lie 12.3 Å apart. There, at one mean-value k-point, away from Γ, VASP relaxed 16 defect structures with PBEsol, and then, with r²SCAN+rVV10, the best at each charge that the defect held. A relaxation stops, often at its first step in the second functional, once it is predicted to gain under 4 meV more in the first or 8 meV in the second, and that gain is counted. One that runs out of steps may have up to 50 meV left. The size correction (after Kumagai and Oba) uses a static permittivity of 8.1 to 10.9 by axis. Of three sites it is on the one that is lowest at a charge of +2, by 0.54 and 0.86 eV in PBEsol. Its other charges were started only there, and on another site its levels may differ. Of the four sites that S has, only three were calculated.", "Only the nearest neighbours are listed, so longer bonds may be left out.", "The remaining notes are on the crystal's structure and ground state.", "The gap in r²SCAN+rVV10 is typically 20 to 30% too narrow, by our tests."], "caution": "Some of these results are doubtful; see the notes after them.", "values": {"host_band_gap_eV": 3.83, "stable_charges": [2, 0, -1, -2], "further_charges_may_be_stable": true, "transition_levels": [{"charges": "+2/0", "above_valence_band_eV": 2.04, "below_conduction_band_eV": 1.79}, {"charges": "0/-1", "above_valence_band_eV": 3.54, "below_conduction_band_eV": 0.29}, {"charges": "-1/-2", "above_valence_band_eV": 3.77, "below_conduction_band_eV": 0.05}]}, "structure": {"origin_choice": 2, "cell": {"a": 13.066, "b": 20.901, "c": 21.098}, "sites": [["Sr", "8a", 0.125, 0.125, 0.125], ["Sr", "8b", 0.125, 0.125, 0.625], ["Sr", "16f", 0.125, 0.3717, 0.125], ["In", "32h", 0.0911, 0, 0.9464], ["In", "32h", 0.1242, 0.2507, 0.488], ["S", "32h", -0.0011, 0.0895, 0.9997], ["S", "32h", 0.006, 0.0016, 0.1565], ["S", "32h", 0.0014, 0.0888, 0.5], ["S", "32h", 0.0182, -0.0014, 0.6628]], "relaxed_in": "r²SCAN+rVV10", "starting_structure": "a measured one from the Crystallography Open Database"}, "ground_state": {"method": "r²SCAN+rVV10", "program": "our DFT code", "energy_above_hull_meV_per_atom": 0, "magnetic_order": "none"}, "notes_on_the_results": {"notes": ["VASP then ran DD-RSH-CAM on five of the defect's structures and on the perfect cell, with the atoms held. Those are the states that were stable in r²SCAN or might become so, and the hybrid hasn't tested any other charge. The valence-band top is the perfect cell's highest level, moved by r²SCAN's step from its k-point to the true top, and the gap of 3.8 eV is DD-RSH-CAM's by our DFT code. DD-RSH-CAM's share of exact exchange falls from 100% at short range to 19% at long range, which is the inverse of the crystal's electronic permittivity, and is half way between at 0.4 Å.", "As the Fermi level rises through the gap, the defect's charge seems to go from +2 to 0, then −1, then −2. (+2/0) lies 2.04 eV above the valence-band top and 1.79 eV below the conduction-band bottom. It takes more than one electron at once (negative U), and there the charge +1 lies 0.39 eV higher. (0/−1) lies 3.54 eV above the valence-band top and 0.29 eV below the conduction-band bottom. (−1/−2) lies 3.77 eV above the valence-band top and 0.05 eV below the conduction-band bottom.", "Counting from the valence-band top, the study from r²SCAN+rVV10's energies, in HSE06's gap of 3.2 eV, has (+2/0) at 1.52 eV; (0/−1) at 2.97 eV. That puts (+2/0) 1.70 eV and (0/−1) 0.25 eV below HSE06's conduction-band bottom.", "At a charge of +2, one In atom nearby moves 1.0 Å away from the site, and then has 4 S at 2.36 to 2.70 Å, while one other In atom moves 1.0 Å away from the site. At a charge of 0, its 2 nearest In (at first 2.49 Å away) move about 0.25 Å inwards. At a charge of −1, with one unpaired electron and 58% of the atoms' spin on two In, its 2 nearest In (at first 2.49 Å away) move about 0.4 Å inwards. At a charge of −2, its 2 nearest In (at first 2.49 Å away) move about 0.55 Å inwards.", "That near the conduction-band bottom, and at so high a charge, (−1/−2) may not lie in the gap at all, given the error of the correction for the cell's size.", "The study in r²SCAN has these doubts, which the hybrid hasn't tested. A separate search, for the crystal's doping limits, found this defect lower, with a formation energy at the valence-band top of 7.00 eV at a charge of −2, though perhaps on another site. So a stable charge or a level may be missing or wrong here.", "The charge −1 is stable by only 0.11 eV, which is within this method's error, so it may not be stable at all."]}, "run_times": {"this_property": ["Our DFT code, r²SCAN DFPT permittivity and Born charges with their ground state (56 atoms, 16 k-points, further k-points of its own for the field's response): 1.8 min on 16 vCPUs (AMD EPYC).", "Our DFT code, RPA@r²SCAN dielectric matrix at one q-point with its ground state (56 atoms, 1 k-point, 6,009 empty bands, 100 eV screening cutoff): 19 min on 16 vCPUs (Intel Xeon).", "Our DFT code, DD-RSH-CAM single point (56 atoms, 4 k-points): 13 min on 32 vCPUs (AMD EPYC).", "Our DFT code, DD-RSH-CAM's screened stand-in single point with band energies (56 atoms, 4 k-points, bands at 2 k-points): 9.1 min on 32 vCPUs (AMD EPYC).", "Our DFT code, r²SCAN single point, 2 runs (56 atoms): 15 s (2×2×2 k-mesh) and 24 s (3×3×3 k-mesh) on 16 vCPUs (AMD EPYC).", "Our DFT code, r²SCAN single point with band energies, 2 runs (56 atoms, 2×2×2 k-mesh): 33 s (bands at 11 k-points) and 68 s (bands at 36 k-points) on 16 vCPUs (AMD EPYC).", "Our DFT code, HSE06 single point with band energies (56 atoms, 4 k-points, bands at 2 k-points): 4.2 min on 32 vCPUs (AMD EPYC).", "Our DFT code, r²SCAN single point with band energies (56 atoms, 3×3×3 k-mesh, bands at 4 k-points): 26 s on 16 vCPUs (AMD EPYC).", "Our DFT code, r²SCAN DFPT Γ-point phonons, permittivity and Born charges with their ground state (56 atoms, 16 k-points, further k-points of its own for the field's response): 10 min on 16 vCPUs (AMD EPYC).", "pydefect, finite-size charge corrections, 20 runs: 2 to 4 s each on 4 vCPUs, summing to 51 s.", "Its runs, timed or not, include those on the perfect crystal, and the semilocal search for the defect's structures."]}}